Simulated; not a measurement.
{"reaction": "ReCp(CO)2(OH2) → ReCp(CO)2 + H2O", "what": "Loss of OH2 from aquadicarbonyl(cyclopentadienyl)rhenium as a neutral molecule, in the gas", "ligands": {"Cp": "cyclopentadienyl", "CO": "carbonyl", "OH2": "aqua"}, "about": "Each species is calculated as one uncharged molecule in vacuum, in its lowest form found, whatever its form in a real solid, liquid or vapour. Molecules are chosen to fill series, and some have never been made.", "series": ["Loss of L from ReCp(CO)2L as a neutral molecule, in the gas"], "method": {"program": "The DFT code, in Gaussian basis sets, with all electrons and scalar relativity (X2C).", "structures": "Shapes, conformers and spins were searched with the learned potential OrbMol-v2. The lowest few of each spin were then relaxed in PBE0-D3(BJ), which also gave the harmonic vibrations. That used x2c-TZVPPall on C and H, and the energies' basis on other atoms.", "energies": "Single points on those structures, each with a search for lower electronic states, in x2c-TZVPPall (quadruple zeta from K on) with added diffuse functions, and with no counterpoise correction. Open shells are unrestricted, and so is a singlet where that lowers it. Each species has the spin that is lowest in ωB97M-V, which is the main method. ωB97M(2) is a double hybrid. Its second-order term can fail badly for a partly filled d shell, above all in the first row.", "CCSD(T)": "On restricted Hartree–Fock orbitals, in x2c-TZVPPall, plus MP2's change on going to x2c-QZVPPall with added diffuse functions. Hf to Hg instead have cc-pwCVTZ-PP and cc-pwCVQZ-PP, with core potentials. The valence is correlated, with any shells just under it, and the rest is frozen. It isn't extrapolated to a complete basis.", "thermal_terms": "An ideal gas at 1 bar, of rigid rotors with PBE0-D3(BJ)'s unscaled harmonic vibrations. The entropy of modes under about 100 cm⁻¹ is damped by Grimme's formula. Only one conformer counts, so entropies and free energies of floppy molecules are rough. All the methods share these terms, and the spin–orbit shift.", "charges_and_bond_orders": "Intrinsic charges and spin populations come from the DFT code's own form of intrinsic atomic orbitals, and bond orders are Wiberg–Mayer indices in similar orbitals.", "spin_orbit_coupling": "Its shift is that of self-consistent two-component PBE0, in a triple-zeta basis with spin–orbit core potentials on heavy atoms. A light degenerate radical has its first-order lowering instead, and a free F, Cl or Br atom has its hydride's shift plus that lowering (an atom's from the DFT code's built-in PBE atom)."}, "check_against_measurements": "This reaction counts as unchecked, as the check had too few cases like it. On 25 measured binding enthalpies of neutral ligands (mostly CO on transition metals, and amines and ethers on group 13), ωB97M-V is off by a mean of 13 kJ/mol (12%), and misses the marks that were set beforehand.", "check_of_the_search": "Of 139 random reactions that were searched again, with 2.5 times the effort and other random starts, 0 of 263 species and 2 of 32 saddles came out over 4 kJ/mol lower. The largest fall in a barrier was 41 kJ/mol (13%). The reaction enthalpies moved by a mean of 0.1 kJ/mol (0.04%). That leaves out 1 whose repeat hadn't ended.", "products_less_reactants": {"enthalpy_at_298_K_kJ_per_mol": {"ωB97M-V": 98.8, "PBE0-D3(BJ)": 96.6, "r²SCAN-D4": 100.5, "ωB97M(2)": 104.8, "CCSD(T)": 97.6}, "agreement": "The 5 values agree on its sign. They span 8 kJ/mol, or 8% of ωB97M-V's.", "its_parts_kJ_per_mol": {"ωB97M-V electronic energy": 110.4, "spin–orbit shift": -3.4, "PBE0-D3(BJ) zero-point energy": -11.0, "heating to 298 K": 2.8}, "PBE0-D3(BJ)_entropy_at_298_K_J_per_mol_K": 141, "ωB97M-V_Gibbs_energy_at_1_bar_kJ_per_mol": {"298 K": 57, "500 K": 28, "700 K": 0}, "D3(BJ)_dispersion's_part_of_PBE0's_value_kJ_per_mol": 8.0}, "the_broken_bond_in_PBE0-D3(BJ)": {"ligand": "OH2", "distances_Å": {"Re–O": 2.247}, "bond_order": 0.3, "relaxed_force_constant_N_per_m": 107, "ligand's_intrinsic_charge_e": 0.18, "ligand's_Bader_charge_e": 0.08, "electronic_energy_to_part_the_unrelaxed_fragments_kJ_per_mol": 111, "their_relaxation_afterwards_kJ_per_mol": {"the rest": -2, "the ligand": 0}}, "ceilings_on_the_rate": {"method": "A rough ceiling, as no path was searched: the equilibrium constant, times the rate at which the two products would rejoin if every collision of hard spheres 5 Å across did so, and at most kT/h. A barrier to rejoining, a change of spin or the need to line up makes the real rate lower, perhaps by powers of ten. It's the forward rate alone, in the high-pressure limit, so a small molecule at a reactor's pressure can be far slower, and a surface far faster. The rates aren't checked against measurements, and an error of 10 kJ/mol changes one 8-fold at 300 °C. The methods share their entropies, whose error can be tenfold too, and isn't in the spread.", "200 °C": {"log10_of_the_rate_per_s": {"ωB97M-V": 6.5, "PBE0-D3(BJ)": 6.7, "r²SCAN-D4": 6.3, "ωB97M(2)": 5.8, "CCSD(T)": 6.6}, "spread_across_methods_in_powers_of_ten": 0.9, "in_ωB97M-V": {"set_by": "the products' parting", "ΔH_kJ_per_mol": 97, "log10_of_the_prefactor_of_exp(−ΔH/RT)_per_s": 17.2}}, "300 °C": {"log10_of_the_rate_per_s": {"ωB97M-V": 8.3, "PBE0-D3(BJ)": 8.5, "r²SCAN-D4": 8.2, "ωB97M(2)": 7.8, "CCSD(T)": 8.5}, "spread_across_methods_in_powers_of_ten": 0.7, "in_ωB97M-V": {"set_by": "the products' parting", "ΔH_kJ_per_mol": 96, "log10_of_the_prefactor_of_exp(−ΔH/RT)_per_s": 17.1}}, "400 °C": {"log10_of_the_rate_per_s": {"ωB97M-V": 9.6, "PBE0-D3(BJ)": 9.8, "r²SCAN-D4": 9.5, "ωB97M(2)": 9.2, "CCSD(T)": 9.7}, "spread_across_methods_in_powers_of_ten": 0.6, "in_ωB97M-V": {"set_by": "the products' parting", "ΔH_kJ_per_mol": 95, "log10_of_the_prefactor_of_exp(−ΔH/RT)_per_s": 17.0}}}, "species": [{"species": "ReCp(CO)2(OH2)", "name": "aquadicarbonyl(cyclopentadienyl)rhenium", "formula": "C7H7O3Re", "spin": "singlet", "spins_tried": ["singlet", "triplet", "quintet"], "starts_relaxed": {"by the learned potential": 42, "by DFT, until clearly higher": 3}, "in_PBE0-D3(BJ)": {"bonds_to_the_centre": [{"ligand": "Cp", "count": 1, "binds": "by 5 of its 5 possible donor atoms", "distances_Å": {"Re–C": [2.206, 2.207, 2.299, 2.3, 2.318]}, "sum_of_those_bonds'_orders": 1.5, "ligand's_intrinsic_charge_e": -0.32}, {"ligand": "CO", "count": 2, "distances_Å": {"Re–C": 1.885}, "bond_order": 1.31, "relaxed_force_constant_N_per_m": 412, "ligand's_intrinsic_charge_e": -0.22}, {"ligand": "OH2", "count": 1, "distances_Å": {"Re–O": 2.247}, "bond_order": 0.3, "relaxed_force_constant_N_per_m": 107, "ligand's_intrinsic_charge_e": 0.18}], "angles_degrees": {"C–Re–C": [89], "C–Re–Cp": [125], "C–Re–O": [94], "Cp–Re–O": [122]}, "centre's_charge_e": {"intrinsic": 0.59, "Bader": 1.17}, "dipole_moment_D": 4.77, "highest_filled_level_eV": -5.66, "orbital_gap_eV": 4.29, "zero_point_energy_kJ_per_mol": 335.1, "entropy_at_298_K_J_per_mol_K": 446, "strongest_harmonic_infrared_bands_[cm⁻¹,km/mol]": [[532, 167], [1633, 95], [1973, 1271], [2034, 1050], [3938, 124]], "atoms_Å": "Re 0.000 0.000 0.000; C 1.606 1.512 -0.062; C 1.145 1.385 1.280; C -0.207 1.863 1.332; C -0.564 2.248 0.018; C 0.542 2.069 -0.847; H 2.601 1.289 -0.411; H 1.731 1.049 2.120; H -0.829 1.930 2.209; H -1.539 2.601 -0.284; H 0.582 2.318 -1.895; C 0.036 -1.385 1.279; O 0.124 -2.184 2.115; C 0.885 -1.148 -1.206; O 1.509 -1.797 -1.936; O -2.046 -0.546 -0.752; H -1.946 -1.029 -1.575; H -2.443 -1.157 -0.127"}}, {"species": "ReCp(CO)2", "name": "dicarbonyl(cyclopentadienyl)rhenium", "formula": "C7H5O2Re", "spin": "singlet", "spins_tried": ["singlet", "triplet", "quintet"], "electronic_energies_of_other_low_spins_over_this_one_kJ_per_mol": {"triplet": {"ωB97M-V": 24.9, "PBE0-D3(BJ)": 25.3, "r²SCAN-D4": 21.1, "ωB97M(2)": 41.5}}, "starts_relaxed": {"by the learned potential": 58, "by DFT, until clearly higher": 3}, "in_PBE0-D3(BJ)": {"bonds_to_the_centre": [{"ligand": "Cp", "count": 1, "binds": "by 5 of its 5 possible donor atoms", "distances_Å": {"Re–C": [2.175, 2.175, 2.283, 2.284, 2.301]}, "sum_of_those_bonds'_orders": 1.75, "ligand's_intrinsic_charge_e": -0.24}, {"ligand": "CO", "count": 2, "distances_Å": {"Re–C": 1.898}, "bond_order": 1.25, "relaxed_force_constant_N_per_m": 385, "ligand's_intrinsic_charge_e": -0.16}], "angles_degrees": {"C–Re–C": [91], "C–Re–Cp": [124]}, "centre's_charge_e": {"intrinsic": 0.55, "Bader": 1.07}, "dipole_moment_D": 4.25, "highest_filled_level_eV": -6.11, "orbital_gap_eV": 3.31, "zero_point_energy_kJ_per_mol": 267.4, "entropy_at_298_K_J_per_mol_K": 398, "strongest_harmonic_infrared_bands_[cm⁻¹,km/mol]": [[532, 24], [623, 38], [818, 29], [2007, 1352], [2065, 1058]], "atoms_Å": "Re 0.000 0.000 0.000; C 1.461 1.336 -0.900; C 1.381 1.757 0.468; C 1.803 0.665 1.265; C 2.205 -0.408 0.432; C 1.969 -0.001 -0.923; H 1.239 1.939 -1.766; H 1.062 2.723 0.824; H 1.810 0.649 2.345; H 2.612 -1.351 0.756; H 2.194 -0.573 -1.808; C -1.444 0.913 -0.826; O -2.233 1.532 -1.396; C -0.480 -1.622 -0.862; O -0.664 -2.595 -1.454"}}, {"species": "H2O", "name": "water", "formula": "H2O", "smiles": "O", "spin": "singlet"}], "run_times": ["search over shapes, conformers and spins, with the learned potential OrbMol-v2, 3 runs (3 to 18 atoms): 13 to 241 s each on 4 vCPUs (AMD EPYC).", "PBE0-D3(BJ) relaxations and vibrations, in the DFT code, 2 runs (15 to 18 atoms): 1,535 to 1,970 s each on 8 vCPUs (AMD EPYC).", "single points in four functionals, with PBE0's charges and bond orders, in the DFT code, 3 runs (15 to 18 atoms): 270 to 714 s each on 8 vCPUs (AMD EPYC).", "PBE0-D3(BJ) relaxations and vibrations, in the DFT code (3 atoms): 7 s on 4 vCPUs (AMD EPYC).", "single points in four functionals, with PBE0's charges and bond orders, in the DFT code (3 atoms): 13 s on 4 vCPUs (AMD EPYC).", "PBE0 single points without and with spin–orbit coupling, in the DFT code, 2 runs (15 to 18 atoms): 21 to 28 s each on 8 vCPUs (AMD EPYC).", "CCSD(T) in a triple-zeta basis, and MP2 in a quadruple-zeta one, in the DFT code (18 atoms): 25 s on one H200.", "CCSD(T) in a triple-zeta basis, and MP2 in a quadruple-zeta one, in the DFT code (15 atoms): 425 s on 32 vCPUs (AMD EPYC).", "PBE0 single points without and with spin–orbit coupling, in the DFT code (3 atoms): 3 s on 4 vCPUs (AMD EPYC).", "CCSD(T) in a triple-zeta basis, and MP2 in a quadruple-zeta one, in the DFT code (3 atoms): 3 s on 4 vCPUs (AMD EPYC).", "PBE0-D3(BJ) single points of the two unrelaxed fragments, in the DFT code (15 atoms): 38 s on 8 vCPUs (AMD EPYC)."]}